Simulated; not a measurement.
{"title": "A matched pair for the selective deposition of Mo: MoOCl₄, with no inhibitor, on Mo(110) and on dried SiO₂", "precursor": "MoOCl₄ [tetrachlorooxomolybdenum]", "co-reactant": "H₂ [hydrogen]", "series": ["Selective deposition: each precursor, with no inhibitor, on two surfaces. The first is bare Mo(110), and the second is dried amorphous SiO₂, with strained, exposed Si and 1.4 free OH per nm²", "Selective deposition: MoOCl₄ [tetrachlorooxomolybdenum], with no inhibitor, on two surfaces. The first is bare Mo(110), and the second is each member in turn"], "method": "Plane-wave PAW DFT, on periodic slabs. Learned potentials quenched any glass and proposed the poses and paths, and r²SCAN+rVV10 refined the lowest, so it gives the structures, bond lengths and charges. The other functionals' energies are single points on those structures, with hybrids only where the slab has a gap. A lower pose or path may exist, and only a few sorts of first reaction were searched.", "known_errors": "Such calculations failed our test of whether they predict a measured selectivity. A kinetic rule, which we fixed beforehand, turned their energies into a call of growth on one surface, on the other, or with no selectivity. It was right for 22 of 50 published cases (44%), where always saying “no selectivity” is right for 25. Of the 25 selective cases it got 6 and had 3 backwards, and it called 9 of the other 25 selective. Where all the functionals agreed it was right for 19 of 38. On 24 further cases it got 11, as does that same guess. This tests the slabs, the energies and that rule together, and says nothing of any one energy's accuracy. The simpler comparisons of rates that are given here weren't tested themselves, and neither they nor the methods' agreement should be read as a forecast of whether or where a film grows. Each surface is one small, ideal patch, which is taken to stay as it is. A rate is that of the most reactive site that was found, however scarce, so a face with few such sites can seem as reactive as one with many. Steps, grain boundaries, dirt, later reactions, the precursor's decomposition in the gas and the growth of nuclei are left out, so a ratio of first steps' rates isn't a film's selectivity. This method's transition states missed our check against measurements: r²SCAN+rVV10 put 18 of 19, mostly of small molecules on silicon and metals, lower against the gas than experiments do, and was off by 0.38 eV on average (76% of their mean size, or 3.7 decades in a rate at 250 °C), and rev-vdW-DF2 by 0.30 eV (59%). A second check judged r²SCAN+rVV10's mean errors by pass marks that we fixed beforehand. Its measurements are mostly of small molecules, and its desorptions mostly of weakly bound ones, near 200 K. The 55 free-energy barriers to desorption from metals were 22% off, mostly too high, which passes, but is no better than guessing one value for all (rev-vdW-DF2 was 30% off, mostly too low, and misses). Without Au and Ag r²SCAN+rVV10's error is 32%, which would miss. The 31 on bare oxides and graphite were 18% off, which passes (rev-vdW-DF2 was 29% off, and misses). The 20 prefactors of desorption were 1.5 decades off, mostly too high, which only just passes, but is no better than guessing one value for all. The 16 free-energy barriers to a first reaction on metals were 26% off, mostly too low, which misses (rev-vdW-DF2 was 26% off, mostly too low, and misses). The 14 free-energy barriers to a layer's decomposition on metals were 51% off, mostly too high, which misses, and is no better than guessing one value for all (rev-vdW-DF2 was 50% off, and misses). The worst was four times too high, in a perfect layer that left its fragments no free site, and 3 more layers gave no value. The 10 chances that a precursor reacts at a collision were 4.2 decades off, too high in 8, which misses, and is no better than guessing one value for all (rev-vdW-DF2 was 4.0 decades off, too high in 8, and misses). About half of those references are our estimates from the dose that saturates a face, whereas the calculation is for its best site. The 12 chances that H₂ or CH₄ reacts at a collision with a metal were 1.6 decades off, too high in 12, which passes (rev-vdW-DF2 was 1.0 decades off, too high in 10, and passes). The 43 full layers' densities were 27% off, which misses. On metals the outcome was right for 42 of 43 molecules that react on heating, and 18 of 27 that leave whole, which misses. Another 5 of its slowest cases hadn't ended. No rate was checked for a precursor of Mo, Ru or Hf, on a native oxide, or for any precursor on a layer. The dried SiO₂ slab isn't in its lowest form. The values here count from the slab as it was prepared, unless they say otherwise. ", "definitions": "Energies are electronic ones, in eV, with no zero-point term. A binding energy, a top and a reaction energy count from the surface and the molecule apart, and are negative where they lie lower. A reaction's top is its highest saddle, or what stands in for one, and its products may lie higher still. Its barrier is that top above the whole molecule's bound state, as it's given. No barrier was searched between that state and the gas or a path's start, so the desorption barrier is taken as the binding's size. A reaction's values are those of the site where its path was followed, and its product may lie lower at another. A table of the fastest reaction's rates takes each method's own fastest at each temperature. A star marks what is bound to the surface, and ·H a molecule or ligand that has taken up a hydrogen.", "rates": {"about": "Rates are by transition-state theory, from each named method's energies on r²SCAN+rVV10's structures, with a value for each temperature. The spread is the range of the methods' logarithms. rev-vdW-DF2 and optB88-vdW are close kin, so their agreement shows little. Gases are ideal, with their translation, rigid rotation, symmetry number and spin. Calculated vibrations are r²SCAN+rVV10's harmonic ones, of the whole molecule and of the surface's light atoms that it engages. A small imaginary one counts as real, and any under 50 cm⁻¹ is raised to that. Estimated vibrations come from a rule of ours, which turns a gas's rigid motions into soft vibrations and is fitted to calculated ones, so their prefactors are only typical ones. On 919 calculated states, most of them outside that fit, it misses the free energy's thermal part by 12% on average (about 13-fold in a rate at 280 °C), and by far more with bulky ligands, so it's shifted to match a like calculated state where there is one. Every site is taken to cover 0.2 nm², to match the calculated one, to ignore its neighbours and to trap each molecule that strikes it while it's empty. Desorption follows from that by detailed balance. “At once” marks a constant over kT/h, about 10¹³ s⁻¹, where this theory fails and no spread is given. A reaction's rate is how fast an unreacted site is converted for good, if that were its only reaction. A product can fall back until its by-product leaves, or until a further step uses it up, which is assumed to take a second. Only the time that a site spends unreacted is counted, so a rate can exceed that step's. A reaction with no barrier, whose product lies below the bound molecule, is taken straight from the gas, with no wait as that molecule, so its rate is an upper limit. An H atom that splits off an arriving molecule on a metal is assumed not to return. The rate includes the wait for a molecule, so it can't exceed the collisions, and methods that all reach that limit may still differ on the barrier. Tunnelling, other conformers and a weakly bound molecule's free gliding are left out, so the spread isn't the whole error. These are single steps on an ideal face, and not rates of growth.", "celsius": [250, 400, 550], "pressures_Pa": {"precursor": 10, "co-reactant": 100}}, "surfaces": {"Mo(110)": {"is": "bare Mo(110)", "work_function_eV": {"r²SCAN+rVV10": 4.74}}, "dried SiO₂": {"is": "dried amorphous SiO₂, with strained, exposed Si and 1.4 free OH per nm²", "note": "This is one patch of 1.5 nm² of one glass, whose sites differ from each other and from other patches'. It has strained small rings, and hollows about 5 Å deep. Its two silanols are a vicinal pair, with no hydrogen bond. One top Si is strongly flattened, and may be unusually reactive.", "slab's_band_edges_from_the_vacuum_eV": {"r²SCAN+rVV10": {"highest_filled": -8.0, "lowest_empty": -2.2}, "HSE06-D3(BJ)": {"highest_filled": -8.93, "lowest_empty": -2.02}}}}, "precursor_on_the_clean_surfaces": {"Mo(110)": {"cell": "1.12 nm², 64 atoms before the gas, 3×3 k-points and 540 eV", "doubts": ["Some of these results are doubtful; see the notes after them."], "whole_molecule": "No adsorbed state in which it stays whole is given.", "fastest_reaction_by_r²SCAN+rVV10_at_400_C": {"equation": "MoOCl₄ → MoOCl₃* + Cl*", "doubts": ["Some of these results are doubtful; see the notes after them."], "sort": "scission of its Mo–Cl bond", "bader_charge_of_the_gas's_atoms_at_its_end_e": -2.13, "reaction_energy_eV": {"r²SCAN+rVV10": -7.1, "rev-vdW-DF2": -6.48, "optB88-vdW": -6.42, "spread": "0.68 eV (10%)"}, "vibrations": "calculated", "notes_on_the_results": {"doubts": ["No barrier was found on the path to its product, so its rate is an upper limit."]}}, "log10_rate_of_the_fastest_reaction_per_site_per_second": {"r²SCAN+rVV10": [4.2, 4.1, 4.1], "rev-vdW-DF2": [4.2, 4.1, 4.1], "optB88-vdW": [4.2, 4.1, 4.1], "spread": [0.0, 0.0, 0.0]}, "other_reactions": [{"equation": "MoOCl₄ → MoCl₄* + O*", "doubts": ["Some of these results are doubtful; see the notes after them."], "r²SCAN+rVV10": {"top_eV": -6.28, "reaction_energy_eV": -8.04}, "notes_on_the_results": {"doubts": ["Its saddle is DFT's version of a proposed path's top, and wasn't joined to the reactants and the product, so a higher one may lie on the way.", "Its reaction energy is that of a lower form of the product, to which no way was calculated."]}}], "notes_on_the_results": {"doubts": ["No bound state of the whole molecule was found.", "The search for poses also met a reacted state (MoOCl₄ → MoOCl* + Cl* + Cl* + Cl*) at about -8.4 eV in r²SCAN+rVV10, below the bound molecule and every product on the surface that is given. No path to it is given, so the molecule may be held more firmly than these values and rates suggest."]}}, "dried SiO₂": {"cell": "1.45 nm², 95 atoms before the gas, 1×1 k-points and 540 eV", "doubts": ["Some of these results are doubtful; see the notes after them."], "whole_molecule": {"held_by": "1 bond between its Cl and the face's Si, 1 bond between its Mo and the face's O and 1 hydrogen bond between its Cl and the face's H", "shortest_distances_Å": {"its Cl to the face's Si": 2.23, "its Mo to the face's O": 2.24, "its Cl to the face's H": 2.4}, "its_most_stretched_bond": "Mo–Cl, by 10%", "bader_charge_of_the_bound_molecule_e": -0.04, "binding_energy_eV": {"rev-vdW-DF2": -0.71, "optB88-vdW": -0.88, "HSE06-D3(BJ)": -0.92, "ωB97M-V": -0.88}, "vibrations": "calculated", "desorption": {"log10_prefactor_per_second_at_400_C": 17.2, "log10_rate_constant_per_second": {"rev-vdW-DF2": [12.9, "at once"], "optB88-vdW": [11.6, 12.6], "HSE06-D3(BJ)": [9.6, 11.3, 12.4], "ωB97M-V": [11.6, 12.6]}}}, "fastest_reaction_by_r²SCAN+rVV10_at_400_C": {"equation": "MoOCl₄ → MoOCl₃* + Cl*", "doubts": ["Some of these results are doubtful; see the notes after them."], "sort": "a reaction in which the face's Si–O bond parts", "bader_charge_of_the_gas's_atoms_at_its_end_e": -0.33, "reaction_energy_eV": {"r²SCAN+rVV10": -3.03, "rev-vdW-DF2": -2.61, "optB88-vdW": -2.91, "HSE06-D3(BJ)": -3.27, "ωB97M-V": -3.06, "spread": "0.66 eV (22%)"}, "vibrations": "calculated", "notes_on_the_results": {"doubts": ["No barrier was found on the path to its product, so its rate is an upper limit.", "Its path starts from a shallow minimum 0.24 eV above the bound molecule in r²SCAN+rVV10, so a molecule that has settled needs at least that much."]}}, "log10_rate_of_the_fastest_reaction_per_site_per_second": {"rev-vdW-DF2": [2.8], "optB88-vdW": [3.7]}, "other_reactions": [{"equation": "MoOCl₄ → MoOCl₂* + Cl* + Cl*, in which further bonds part too, opening one of the face's Si–O bonds", "r²SCAN+rVV10": {"top_eV": -0.85, "reaction_energy_eV": -3.69}, "notes_on_the_results": {"doubts": ["Bonds other than its own changed too, and the energies include that.", "A path with a saddle 0.11 eV lower was passed over, for its poorer product or its other stages."]}}, {"equation": "MoOCl₄ → MoOCl₄*, with its Mo=O added across a bond of the face's Si, which opens", "r²SCAN+rVV10": {"top_eV": -0.39, "reaction_energy_eV": -1.56}, "notes_on_the_results": {"doubts": ["At 400 °C its product mostly falls back."]}}], "notes_on_the_results": {"doubts": ["D3's coefficients for Mo switch near these structures, by a step of about 0.08 eV for each such atom, so HSE06-D3(BJ)'s values are less sure."]}}}, "co_reactant_on_the_clean_surface": {"Mo(110)": {"cell": "1.12 nm², 64 atoms before the gas, 3×3 k-points and 510 eV", "whole_molecule": {"held_by": "2 bonds between its H and the face's Mo", "shortest_distances_Å": {"its H to the face's Mo": 1.88}, "its_most_stretched_bond": "H–H, by 17%", "bader_charge_of_the_bound_molecule_e": -0.17, "binding_energy_eV": {"r²SCAN+rVV10": -0.5, "rev-vdW-DF2": -0.4, "optB88-vdW": -0.35, "spread": "0.15 eV (30%)"}, "vibrations": "calculated", "desorption": {"log10_prefactor_per_second_at_400_C": 14.4, "log10_rate_constant_per_second": {"r²SCAN+rVV10": [10.2, 11.2, 11.7], "rev-vdW-DF2": [11.1, 11.9, 12.3], "optB88-vdW": [11.6, 12.3, 12.6], "spread": [1.4, 1.1, 0.9]}}}, "fastest_reaction_by_r²SCAN+rVV10_at_400_C": {"equation": "H₂ → H* + H*", "doubts": ["Some of these results are doubtful; see the notes after them."], "sort": "scission of its H–H bond", "lengths_at_its_top_Å": {"H–H, parting": 1.06}, "bader_charge_of_the_gas's_atoms_at_its_end_e": -0.98, "barrier_eV": {"r²SCAN+rVV10": 0.05, "rev-vdW-DF2": 0.07, "optB88-vdW": 0.08, "spread": "0.03 eV"}, "top_eV": {"r²SCAN+rVV10": -0.45, "rev-vdW-DF2": -0.34, "optB88-vdW": -0.27, "spread": "0.18 eV (40%)"}, "reaction_energy_eV": {"r²SCAN+rVV10": -1.62, "rev-vdW-DF2": -1.41, "optB88-vdW": -1.33, "spread": "0.29 eV (18%)"}, "vibrations": "calculated", "log10_prefactor_per_second_at_400_C": 13.0, "notes_on_the_results": {"doubts": ["By r²SCAN+rVV10 at 400 °C its H could return within a second, so its rate holds only if that H is carried off."]}}, "log10_rate_of_the_fastest_reaction_per_site_per_second": {"r²SCAN+rVV10": [6.2, 6.2, 6.1], "rev-vdW-DF2": [6.2, 6.1, 6.0], "optB88-vdW": [6.2, 6.0, 5.9], "spread": [0.0, 0.2, 0.2]}}}, "comparison": {"about": "These are calculated steps on ideal slabs, and no forecast of whether or where a film grows, even where the methods agree. A rule that we built on such steps called 22 of 50 published cases of selective deposition rightly (44%), where always saying “no selectivity” gets 25. What follows comes from the same states as the rates above. The precursor's uptake is how often an empty site gains it for at least a second. Where the bound molecule stays that long, every collision is assumed to count, less any that a calculated saddle before that state turns back. Otherwise it's the collisions times the chance of its likeliest reaction that leaves its central atom there. It has a range where a product can fall back or carry that atom off, or where the whole molecule, if it ignored its neighbours, would fill most sites but leaves within a second, as the further step that uses that state up takes a second or no time. Where r²SCAN+rVV10 has a by-product leave within that second, its calculated exit is the further step, and gives no range.", "log10_of_the_precursor's_uptake_on_Mo(110)_over_that_on_dried SiO₂": {"r²SCAN+rVV10": [0.0, 0.0], "rev-vdW-DF2": [0.0, 0.0, "0.0 to 1.2"], "optB88-vdW": [0.0, 0.0, 0.3]}, "at_400_C": "By r²SCAN+rVV10, on Mo(110) the precursor is taken up by reacting (MoOCl₄ → MoOCl₃* + Cl*), at about 10^4 s⁻¹. On Mo(110) DFT didn't search for a barrier on the way to that path's start, so the rate may be too high. On dried SiO₂ the precursor is taken up by reacting (MoOCl₄ → MoOCl₃* + Cl*), at about 10^4 s⁻¹. On dried SiO₂ DFT didn't search for a barrier on the way to that path's start, so the rate may be too high. Its calculated uptake is within tenfold on the two by all 3 methods. It's over 1 s⁻¹ on both by all 3 methods."}, "run_times": {"about": "Measured hours of all the calculations that this pair draws on, most of which other records share. A card is a GPU.", "programs": ["dft", "dft", "PET-MAD-S 1.6.0", "simple-dftd3 1.7"], "r²SCAN+rVV10": {"core_hours": 398.36, "card_hours": 0.03}, "rev-vdW-DF2": {"core_hours": 17.36}, "optB88-vdW": {"core_hours": 17.96}, "HSE06-D3(BJ)": {"core_hours": 27.48}, "ωB97M-V": {"core_hours": 25.51}, "searches, and other runs": {"core_hours": 112.42, "card_hours": 0.09}}}